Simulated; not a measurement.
{"formula": "MgSnF6", "space_group": "R-3", "property": "spin–orbit splittings at the band edges", "method": {"name": "r²SCAN with spin–orbit coupling", "program": "dft", "known_error": "In our tests on 11 semiconductors with no atom heavier than tellurium, r²SCAN's split-off energies were typically 5% under the measured ones (in Carrier and Wei, arXiv:cond-mat/0403409), while its gaps are usually too narrow, and its spin splittings have had only one test against measurement (Sakano et al., arXiv:1205.3005)."}, "notes": ["The bands, and so the gap, were made self-consistent with spin–orbit coupling, with no atom moved.", "The crystal has an inversion, which with time reversal keeps every level twofold, so no band's spins are split.", "The remaining notes are on the crystal's structure and ground state.", "The gap of a halide in r²SCAN is typically 25 to 35% too narrow, by our tests."], "caution": "The crystal's structure or ground state is in some doubt; see the notes after the results.", "structure": {"cell": {"a": 5.194, "c": 13.744}, "sites": [["Mg", "3a", 0, 0, 0], ["Sn", "3b", 0, 0, 0.5], ["F", "18f", -0.0006, 0.3875, 0.7503]], "relaxed_in": "r²SCAN", "starting_structure": "a calculated one from the Materials Project"}, "values": {"r²SCAN_gap_without_the_coupling_eV": 6.32, "r²SCAN_gap_with_the_coupling_eV": 6.31, "valence_top_at": "Γ", "conduction_bottom_at": "Γ", "valence_spin_splitting_meV": 0, "valence_spin_splitting_coefficient_α_eV_Å": 0, "conduction_spin_splitting_meV": 0, "conduction_spin_splitting_coefficient_α_eV_Å": 0}, "ground_state": {"method": "r²SCAN", "program": "dft", "energy_above_hull_meV_per_atom": 0, "magnetic_order": "none"}, "notes_on_the_results": {"notes": ["Without the coupling, neither edge is a threefold level that lies clear of the other bands, so no split-off energy is given.", "The remaining notes are on the crystal's structure and ground state.", "Learned potentials relaxed some other structures of this formula and put them higher, and DFT didn't calculate them, so one may still be lower."]}, "run_times": {"this_property": ["r²SCAN+SOC single point with band energies (8 atoms, 98 k-points, with a search for the band edges over many further k-points): 7 s on 16 vCPUs (AMD EPYC)."]}}